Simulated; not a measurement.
{"formula": "Ni7(TeO3)6Cl2", "space_group": "R-3", "property": "orbital make-up of the electronic states", "method": {"name": "r²SCAN+U (U = 2.4 eV on Ni), with Löwdin's projections of the states", "program": "our DFT code", "known_error": "In our tests on eleven compounds of Cr to Ni, VASP's U, which acts on other orbitals than our DFT code's, gave the d states 1 to 9 points more of the valence edge, in one made the lowest empty state another band's, and moved the d states' centre up by up to 0.4 eV and the anion's p down by up to 0.6 in the five where those were compared, while another choice of orbitals often changes a share by 10 to 60% of itself."}, "notes": ["Our DFT code projects the states on free atoms' orbitals, made orthogonal by Löwdin's method, and our own script averages over energy, so counts and shares are approximate.", "A shell's centre is the mean energy of the middle 80% of its filled states, over all its element's atoms, and its marks are the means around their 10% and 90% points. Its count includes its share of the bonds, so a formally empty shell has one too.", "What a shell has below the lowest energy that is counted, as in the 2s bands of N, O and F, is left out, so its count can be short.", "Energies are from the valence-band top, and states are counted down to −12 eV, or −17 for Te 5s. A shell may have gaps between its marks, so its centre is a mean and needn't be a level. Weight in a distant band can pull a mark far out, and the centre too.", "The U lowers the filled states of the shell that it acts on and raises the empty ones, so these figures depend on its size.", "The shares of the highest filled and the lowest empty state are means over any states that are degenerate with them. Those within 0.3 eV can differ, since a flatter band nearby can outweigh that state.", "The rest of the states lies in shells that aren't named, such as most elements' outer s, or in no orbital, as between the atoms. Most metals' empty p shells aren't projected on, so their neighbours' counts and shares take in part of that weight.", "These states are calculated without spin–orbit coupling, which would split Te 5p.", "The remaining notes are on the crystal's structure and ground state.", "In our tests on oxides of divalent Mn or Ni, the gap in r²SCAN with a U was mostly too narrow, by up to 1.8 eV.", "r²SCAN+U can choose the wrong magnetic order, or give one to a crystal that really has none."], "structure": {"cell": {"a": 11.199, "c": 13.491}, "sites": [["Ni", "3a", 0, 0, 0], ["Ni", "18f", 0.0572, 0.1919, 0.8238], ["Te", "18f", 0.0256, 0.5651, 0.269], ["Cl", "6c", 0, 0, 0.2932], ["O", "18f", 0.0094, 0.5693, 0.408], ["O", "18f", 0.0198, 0.6139, 0.9139], ["O", "18f", 0.0488, 0.164, 0.0955]], "relaxed_in": "r²SCAN+U (U = 2.4 eV on Ni)", "starting_structure": "a measured one from the Crystallography Open Database"}, "values": {"filled_shells": {"Ni 3d": {"electrons_per_atom": 8.2, "centre_eV": -2.75, "lower_mark_eV": -5.4, "upper_mark_eV": -1.0}, "Te 5s": {"electrons_per_atom": 1.3, "centre_eV": -8.35, "lower_mark_eV": -10.1, "upper_mark_eV": -1.5}, "Te 5p": {"electrons_per_atom": 1.9, "centre_eV": -4.26, "lower_mark_eV": -6.2, "upper_mark_eV": -1.3}, "Cl 3p": {"electrons_per_atom": 5.6, "centre_eV": -2.93, "lower_mark_eV": -4.9, "upper_mark_eV": -1.2}, "O 2p": {"electrons_per_atom": 5.1, "centre_eV": -3.03, "lower_mark_eV": -6.4, "upper_mark_eV": -0.7}}, "shares_within_0.3_eV_of_the_valence_band_top_percent": {"O 2p": 67, "Ni 3d": 20, "Te 5p": 5, "Te 5s": 4, "Cl 3p": 2, "the rest": 3}, "shares_within_0.3_eV_of_the_conduction_band_bottom_percent": {"Ni 3d": 60, "Te 5p": 20, "O 2p": 8, "Cl 3p": 2, "the rest": 9}, "shares_of_the_highest_filled_state_percent": {"O 2p": 62, "Ni 3d": 20, "Te 5s": 6, "Te 5p": 5, "Cl 3p": 4, "the rest": 2}, "shares_of_the_lowest_empty_state_percent": {"Ni 3d": 55, "Te 5p": 24, "O 2p": 8, "Cl 3p": 1, "the rest": 11}}, "ground_state": {"method": "r²SCAN+U", "program": "our DFT code", "energy_above_hull_meV_per_atom": 0, "magnetic_order": "antiferromagnetic"}, "run_times": {"this_property": ["Our DFT code, r²SCAN+U single point with density of states (66 atoms, 3×3×3 k-mesh, 6×6×6 k-mesh for the density of states, spin-polarised): 9.8 min on 16 vCPUs (AMD EPYC)."]}}